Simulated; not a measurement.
{"material": "amorphous SiO₂/largely crystalline HfO₂ with an oxide layer of 50% Al and 50% Hg", "family": "dipole layers between amorphous silica and largely crystalline hafnia", "design": {"dopant": "Hg", "codopant": "Al", "share": 50}, "added_cations_1e14_per_cm2": {"Al": 3.63, "Hg": 3.63}, "method": "Learned potentials made this structure. NEP89 quenched the two films, and PET-MAD relaxed them, and then, with every mass set to 25 u, melted the middle of the stack at 5000 K, held it at 3200 K for 4.5 ps, cooled it to 1400 K in 9 ps and then to 100 K, and relaxed it. r²SCAN at 500 eV (PAW, Γ point, dipole correction) then relaxed it for up to 12 steps, towards 0.12 eV/Å. Atoms tagged 0 stayed where the potentials put them, and those tagged 2 moved as one body. The undoped stacks' and crystalline oxides' values were calculated beforehand in the DFT code, with the same PAW files. A threshold shift is the vacuum step of a blank, which is the same stack with a layer of HfO₂, less this stack's.", "check_against_measurements": "This method missed its check: for six elements, differences between mean shifts were 0.32 V off, where 0.25 was allowed and predicting no change gives 0.44. That supports a large change's direction, and not its size. The other quantities are unchecked. Measured with Al alone, in other stacks: +40 mV for each 10¹⁴/cm² (Suarez-Segovia et al., IEEE Electron Device Letters), and +0.12 V for 0.56 nm of its oxide (Zheng et al., IEEE Transactions on Electron Devices, 2022). No measured shift was compared for Hg.", "limits": "There is no silicon channel, gate metal or fixed charge, and the layer was put at the interface by hand. The potentials have no explicit long-range electrostatics. PET-MAD's energies favour large dipoles more than r²SCAN's do, so it probably exaggerates differences between layers. The slab's free faces can set its gap. The melt's height is fixed by an assumed volume for each oxide, which the added thickness mostly repeats.", "note": "This is one small glass. Its step scatters from glass to glass by 0.6 to 1.2 V, depending on the layer, so only the mean of many is a prediction. A state's shares are as the DFT code divides it among the atoms, and another division would give other shares.", "zero_of_the_shifts": "The blank only adds HfO₂ to HfO₂, which should shift nothing, yet its vacuum step lies 0.26 ± 0.05 V from that of the stack with no layer, for an unknown cause. So the zero of these shifts is unsure by about that much, and those from the blank were mostly more negative than the measured ones.", "threshold_shift_of_all_cells_V": {"mean": -0.323, "standard_error": 0.075, "cells": 103, "mean_from_the_stack_with_no_layer": -0.052}, "left_out_of_the_mean_because": "the gap was under 0.2 eV", "r2SCAN": {"vacuum_step_hafnia_less_silica_eV": -1.778, "slab_gap_eV": 0.024, "highest_filled_state_shares": {"O": 0.9, "Si": 0.01, "Hf": 0.02, "Al": 0.01, "Hg": 0.05}, "lowest_empty_state_shares": {"O": 0.79, "Si": 0.01, "Hf": 0.02, "Al": 0.01, "Hg": 0.17}, "threshold_shift_V": -0.079, "largest_force_left_eV_per_angstrom": 0.096, "dopants": {"Al": {"effective_coordination_number": 3.95, "oxygen_bond_angstrom": 1.771, "share_of_its_oxygens_on_Si": 0.27, "share_of_its_oxygens_on_Hf": 0.73}, "Hg": {"effective_coordination_number": 1.95, "oxygen_bond_angstrom": 2.137, "share_of_its_oxygens_on_Si": 0.57, "share_of_its_oxygens_on_Hf": 0.29}}, "Si_O_Si_bridges": 40, "oxygens_on_one_Si": 16, "O_O_bonds": 0}, "structure_from_the_learned_potentials": {"cell_angstrom": [10.5, 10.5, 29.0], "elements": "O O Si O Si O O O O O Si Si O O O O O O O Si O O Si O O O O O Si O O O O Si O Si O Si O O Si O O O Si O O O Si O Si Si Si Si Si O O O O O O O O O Si Si Si Si O Si O Si Hf O O O Hf Hf O O O O O O Hf Hf O O O O O O O O O O O O O O O Hf Hf O O Hf Hf O O Hf Hf O O O Hf O O Hf Hf Hf O Hf O O O O O Hf O O Hf Hf O Hf O O O O Hf Hf O O Hf Hf Al O O O Hg O O Hg Hg Al O O Hg Al O O O Al", "tags": "000100110111100000111011001101010000010101100100101111111100111110000000112212212121222121111221222222112111122221221122112121122211211112121112111111111111111111", "positions_angstrom": [[3.497, 2.172, 6.371], [4.709, 10.22, 8.698], [0.591, 2.062, 8.733], [7.394, 2.448, 9.707], [2.102, 1.363, 6.381], [1.678, 7.81, 5.273], [1.266, 4.527, 10.688], [3.209, 10.199, 12.456], [9.574, 1.588, 8.389], [5.896, 1.183, 15.517], [7.987, 5.442, 9.215], [10.239, 5.004, 11.012], [7.218, 6.182, 10.417], [1.025, 2.388, 5.716], [9.637, 4.157, 6.464], [4.038, 8.484, 5.925], [7.383, 0.137, 8.34], [5.687, 0.768, 6.531], [6.454, 10.107, 11.827], [5.882, 5.652, 11.184], [3.67, 4.807, 9.059], [10.448, 8.305, 9.006], [4.424, 3.458, 9.678], [9.115, 4.494, 9.931], [1.365, 6.654, 7.654], [8.922, 6.267, 8.084], [8.407, 8.488, 10.742], [2.311, 7.365, 9.842], [2.509, 8.99, 6.031], [0.251, 9.069, 11.707], [2.26, 10.498, 5.506], [5.493, 4.101, 10.75], [4.19, 7.248, 8.302], [8.236, 1.189, 9.208], [9.948, 6.637, 5.738], [6.011, 10.142, 7.672], [7.526, 5.428, 6.044], [3.615, 6.397, 9.519], [5.747, 3.474, 6.446], [2.142, 7.817, 13.451], [4.978, 2.168, 6.985], [10.207, 6.591, 10.972], [9.901, 4.324, 12.456], [4.911, 2.234, 8.628], [9.001, 5.64, 6.592], [0.418, 9.859, 14.503], [5.216, 6.1, 6.406], [1.629, 1.094, 7.929], [0.562, 3.884, 13.57], [0.963, 3.523, 8.093], [10.157, 9.072, 13.287], [9.989, 8.139, 10.602], [3.221, 8.983, 13.539], [1.815, 3.044, 11.131], [8.027, 9.85, 11.554], [4.57, 6.537, 10.808], [6.206, 5.768, 12.722], [1.635, 2.958, 12.727], [6.573, 4.87, 8.498], [2.074, 9.091, 7.584], [8.714, 0.487, 10.616], [3.324, 2.737, 10.641], [8.105, 2.492, 16.466], [0.86, 2.006, 10.317], [0.656, 1.482, 18.875], [6.244, 4.941, 6.892], [4.938, 7.596, 6.934], [1.471, 7.997, 8.579], [6.199, 8.6, 7.206], [1.042, 6.544, 6.054], [1.518, 5.007, 5.771], [0.704, 3.779, 6.49], [9.984, 8.733, 19.579], [4.653, 8.252, 13.322], [6.385, 6.507, 21.912], [9.885, 3.984, 21.722], [6.22, 3.026, 19.674], [8.135, 5.391, 22.204], [8.131, 9.271, 23.658], [8.195, 10.354, 20.143], [6.385, 3.982, 21.72], [5.469, 4.836, 15.13], [2.885, 6.506, 21.913], [4.544, 10.369, 20.096], [4.634, 5.392, 22.204], [1.133, 0.144, 22.19], [8.138, 6.832, 23.724], [10.284, 9.061, 17.674], [9.884, 1.263, 21.904], [7.6, 8.067, 19.139], [9.985, 6.697, 18.871], [0.602, 1.108, 17.229], [1.022, 7.386, 16.073], [4.632, 9.272, 23.662], [4.635, 6.831, 23.727], [1.95, 2.367, 19.136], [6.382, 9.235, 21.708], [4.633, 4.018, 23.673], [9.885, 6.509, 21.902], [4.632, 1.576, 23.718], [9.885, 9.238, 21.706], [6.385, 7.981, 23.294], [5.562, 6.828, 14.282], [4.443, 2.616, 19.96], [2.885, 9.232, 21.708], [6.334, 6.404, 19.443], [9.933, 4.729, 19.403], [1.348, 8.149, 19.948], [6.51, 1.358, 18.576], [1.133, 5.392, 22.203], [9.885, 7.979, 23.289], [1.135, 4.018, 23.675], [1.134, 1.575, 23.721], [4.714, 5.273, 20.15], [2.885, 7.981, 23.295], [2.884, 1.258, 21.902], [6.782, 8.139, 14.958], [4.827, 5.298, 16.899], [9.884, 2.725, 23.302], [6.384, 2.724, 23.3], [10.278, 4.718, 17.33], [6.392, 9.81, 19.339], [8.133, 4.018, 23.676], [9.914, 2.626, 18.878], [2.883, 3.982, 21.719], [10.422, 2.982, 14.734], [3.177, 4.683, 17.727], [4.633, 0.142, 22.188], [1.13, 6.83, 23.724], [6.384, 1.259, 21.906], [1.125, 9.505, 16.337], [3.004, 3.963, 19.556], [8.134, 1.576, 23.722], [7.464, 8.243, 16.809], [4.874, 7.83, 19.669], [5.534, 9.299, 17.442], [1.245, 5.012, 20.11], [1.133, 9.27, 23.66], [9.97, 2.81, 16.628], [8.134, 0.145, 22.189], [8.784, 6.924, 16.372], [4.256, 7.091, 15.949], [3.181, 8.855, 19.639], [2.884, 2.724, 23.298], [4.12, 8.8, 16.517], [2.777, 9.182, 17.653], [3.184, 9.536, 15.144], [6.209, 6.651, 17.51], [6.688, 3.168, 14.252], [6.093, 4.284, 18.208], [7.939, 10.144, 17.064], [4.083, 10.111, 10.617], [7.383, 2.661, 11.809], [0.98, 6.888, 14.329], [8.002, 5.162, 20.068], [9.975, 7.54, 13.713], [6.11, 0.097, 13.818], [10.274, 6.586, 17.106], [8.726, 9.859, 13.034], [1.226, 5.188, 14.195], [0.686, 0.182, 19.843], [7.053, 1.115, 16.862]]}, "structure_after_r2SCAN": {"cell_angstrom": [10.5, 10.5, 29.0], "elements": "O O Si O Si O O O O O Si Si O O O O O O O Si O O Si O O O O O Si O O O O Si O Si O Si O O Si O O O Si O O O Si O Si Si Si Si Si O O O O O O O O O Si Si Si Si O Si O Si Hf O O O Hf Hf O O O O O O Hf Hf O O O O O O O O O O O O O O O Hf Hf O O Hf Hf O O Hf Hf O O O Hf O O Hf Hf Hf O Hf O O O O O Hf O O Hf Hf O Hf O O O O Hf Hf O O Hf Hf Al O O O Hg O O Hg Hg Al O O Hg Al O O O Al", "tags": "000100110111100000111011001101010000010101100100101111111100111110000000112212212121222121111221222222112111122221221122112121122211211112121112111111111111111111", "positions_angstrom": [[3.497, 2.172, 6.371], [4.709, 10.22, 8.698], [0.591, 2.062, 8.733], [7.378, 2.437, 9.734], [2.102, 1.363, 6.381], [1.678, 7.81, 5.273], [1.272, 4.512, 10.686], [3.304, 10.102, 12.447], [9.574, 1.588, 8.389], [5.914, 1.06, 15.534], [7.99, 5.442, 9.196], [10.237, 4.975, 10.978], [7.234, 6.185, 10.406], [1.025, 2.388, 5.716], [9.637, 4.157, 6.464], [4.038, 8.484, 5.925], [7.383, 0.137, 8.34], [5.687, 0.768, 6.531], [6.492, 10.062, 11.839], [5.901, 5.623, 11.152], [3.669, 4.802, 9.063], [10.448, 8.305, 9.006], [4.42, 3.451, 9.668], [9.109, 4.472, 9.907], [1.365, 6.654, 7.654], [8.922, 6.267, 8.084], [8.434, 8.476, 10.764], [2.313, 7.36, 9.845], [2.509, 8.99, 6.031], [0.294, 9.034, 11.694], [2.26, 10.498, 5.506], [5.507, 4.072, 10.739], [4.19, 7.248, 8.302], [8.236, 1.189, 9.208], [9.948, 6.637, 5.738], [6.011, 10.142, 7.672], [7.526, 5.428, 6.044], [3.617, 6.396, 9.516], [5.747, 3.474, 6.446], [2.184, 7.735, 13.379], [4.978, 2.168, 6.985], [10.203, 6.562, 10.978], [9.88, 4.25, 12.409], [4.911, 2.234, 8.628], [9.001, 5.64, 6.592], [0.502, 9.806, 14.492], [5.216, 6.1, 6.406], [1.629, 1.094, 7.929], [0.544, 3.814, 13.52], [0.963, 3.523, 8.093], [10.211, 9.071, 13.265], [10.006, 8.111, 10.592], [3.304, 8.863, 13.495], [1.821, 3.024, 11.11], [8.07, 9.843, 11.556], [4.593, 6.518, 10.799], [6.264, 5.655, 12.692], [1.653, 2.92, 12.706], [6.573, 4.87, 8.498], [2.074, 9.091, 7.584], [8.72, 0.49, 10.614], [3.33, 2.725, 10.637], [8.186, 2.332, 16.4], [0.851, 1.99, 10.32], [0.774, 1.31, 18.786], [6.244, 4.941, 6.892], [4.938, 7.596, 6.934], [1.471, 7.997, 8.579], [6.199, 8.6, 7.206], [1.042, 6.544, 6.054], [1.518, 5.007, 5.771], [0.704, 3.779, 6.49], [10.038, 8.57, 19.486], [4.726, 8.109, 13.297], [6.515, 6.329, 21.809], [10.015, 3.806, 21.619], [6.354, 2.892, 19.61], [8.265, 5.213, 22.101], [8.261, 9.093, 23.555], [8.352, 10.156, 20.02], [6.515, 3.804, 21.617], [5.553, 4.711, 15.08], [3.015, 6.328, 21.81], [4.669, 10.187, 19.988], [4.764, 5.214, 22.101], [1.263, -0.034, 22.087], [8.268, 6.654, 23.621], [10.268, 8.919, 17.558], [10.014, 1.085, 21.801], [7.754, 7.887, 19.044], [10.1, 6.517, 18.751], [0.713, 0.933, 17.136], [1.126, 7.265, 16.021], [4.762, 9.094, 23.559], [4.765, 6.653, 23.624], [2.073, 2.187, 19.026], [6.512, 9.057, 21.605], [4.763, 3.84, 23.57], [10.015, 6.331, 21.799], [4.763, 1.398, 23.616], [10.015, 9.06, 21.603], [6.516, 7.803, 23.192], [5.672, 6.727, 14.253], [4.584, 2.467, 19.885], [3.015, 9.054, 21.605], [6.49, 6.209, 19.337], [10.065, 4.526, 19.331], [1.437, 7.985, 19.803], [6.647, 1.187, 18.544], [1.264, 5.214, 22.1], [10.015, 7.801, 23.186], [1.265, 3.84, 23.572], [1.264, 1.397, 23.618], [4.848, 5.112, 20.024], [3.015, 7.803, 23.192], [3.014, 1.08, 21.8], [6.917, 8.025, 14.928], [4.918, 5.166, 16.843], [10.015, 2.547, 23.199], [6.514, 2.546, 23.197], [10.423, 4.507, 17.254], [6.527, 9.634, 19.29], [8.263, 3.84, 23.573], [10.027, 2.435, 18.802], [3.013, 3.804, 21.616], [10.414, 2.875, 14.659], [3.273, 4.525, 17.644], [4.763, -0.036, 22.085], [1.26, 6.652, 23.621], [6.514, 1.081, 21.803], [1.221, 9.386, 16.306], [3.118, 3.782, 19.467], [8.264, 1.398, 23.62], [7.672, 8.03, 16.742], [5.003, 7.652, 19.514], [5.696, 9.135, 17.363], [1.37, 4.839, 20.001], [1.263, 9.092, 23.558], [10.065, 2.63, 16.547], [8.264, -0.033, 22.086], [8.944, 6.652, 16.221], [4.365, 6.971, 15.917], [3.305, 8.673, 19.561], [3.014, 2.546, 23.195], [4.232, 8.677, 16.452], [2.9, 9.062, 17.59], [3.278, 9.403, 15.097], [6.389, 6.49, 17.399], [6.798, 3.066, 14.337], [6.21, 4.134, 18.117], [7.997, 9.99, 16.953], [4.112, 10.054, 10.597], [7.476, 2.693, 11.816], [1.015, 6.833, 14.265], [8.125, 4.967, 19.956], [10.005, 7.535, 13.704], [6.158, 0.073, 13.789], [10.435, 6.342, 17.003], [8.794, 9.879, 13.029], [1.171, 5.128, 14.155], [0.795, 0.001, 19.735], [7.126, 0.983, 16.831]]}, "run_times": ["melt and quench of 2 cells with the learned potential PET-MAD, 64 runs (162 atoms): 2,296 to 6,358 s each on 4 vCPUs (AMD EPYC, Intel Xeon).", "r²SCAN relaxation, 126 runs (162 atoms): 115 to 1,462 s each on 16 vCPUs (AMD EPYC, Intel Xeon).", "HSE06 single point, 4 runs (162 atoms): 617 to 666 s each on 16 vCPUs (AMD EPYC)."]}